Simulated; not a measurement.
{"formula": "LaPtSi2", "space_group": "Cmcm", "property": "surface energy and work function", "of": {"face": "(0 0 1)", "termination": "LaPtSi2, with LaPtSi2 at 2.14 Å beneath it as cut"}, "method": {"name": "r²SCAN on a slab", "program": "dft", "known_error": "In our r²SCAN tests, work functions were 0.2 eV too low on average and up to 0.7 (37 faces of 16 crystals), and five elements' mean surface energies within 21% of measurement; compounds' are untested."}, "notes": ["The surface stress is rough: in our test on one face of a metal, it went from 0.8 to 1.9 N/m with the mesh and the thickness.", "The cut breaks 16.3 La–Si (3.23 to 3.27 Å), 10.8 La–Pt (3.31 Å), 5.4 Pt–Si (2.44 Å) and 2.7 Si–Si (2.46 Å) bonds per nm², for the two new faces together.", "The slab is bare and stoichiometric. A learned potential (PET-OMat) chose its cut and starting positions, from which r²SCAN relaxed it. A reconstruction may have been missed, and no other thickness was tried.", "The values leave out spin–orbit coupling."], "structure": {"cell": {"a": 4.366, "b": 16.894, "c": 4.272}, "sites": [["La", "4c", 0, 0.1057, 0.25], ["Pt", "4c", 0, 0.3192, 0.25], ["Si", "4c", 0, 0.4636, 0.25], ["Si", "4c", 0, 0.751, 0.25]], "relaxed_in": "r²SCAN", "starting_structure": "a calculated one from the Materials Project", "slab": {"atoms": 24, "thickness_A": 12.8, "surface_cell": {"a": 4.37, "b": 8.72, "gamma": 75.5}}}, "values": {"surface_energy_J_per_m2": 1.23, "work_function_eV": 3.82, "tensile_surface_stress_averaged_over_directions_N_per_m": 2.0, "outer_atoms_move_out_from_slab_middle_A": {"La": -0.01, "Pt": -0.06, "Si": {"least": -0.17, "greatest": 0.11}}}, "ground_state": {"method": "r²SCAN", "program": "dft", "energy_above_hull_meV_per_atom": 0, "magnetic_order": "none"}, "run_times": {"this_property": ["The learned potential PET-OMat, first guess at the structure, which DFT may not use (8 atoms): 13 s on 4 vCPUs (Intel Xeon).", "The learned potential PET-OMat, screening and relaxations of candidate slabs, 4 runs (at most 112 atoms): from 21 s (1 face) to 2.1 min (13 faces) on 16 vCPUs (AMD EPYC), summing to 3.5 min.", "r²SCAN relaxation in a fixed cell, 4 runs (cell with vacuum): from 21 s (16 atoms, 81 k-points, 5 steps) to 45 s (24 atoms, 45 k-points, 5 steps) on 16 vCPUs (AMD EPYC), summing to 2.1 min.", "r²SCAN single point, 8 runs: from 18 s (8 atoms, 1,352 k-points) to 34 s (32 atoms, 81 k-points, cell with vacuum) on 16 vCPUs (AMD EPYC), summing to 3.4 min.", "Together these used 2.4 vCPU-hours.", "These runs were for 4 cuts of its faces together."]}}